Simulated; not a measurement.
{"formula": "Fe4O5", "space_group": "Cmcm", "property": "relaxed structure and ground state", "method": {"name": "r²SCAN+U (U = 2.5 eV on Fe)", "program": "dft", "in_general": "The crystal is relaxed with density functional theory in a plane-wave PAW code, using r²SCAN+U, with spin. That is r²SCAN, a meta-GGA functional, with Dudarev's U of 1.4 eV on Ti, 1 eV on V, 1 eV on Cr, 1.7 eV on Mn, 2.5 eV on Fe, 2.3 eV on Co, 2.4 eV on Ni, 2.7 eV on Mo and 3 eV on W. DFT starts from a learned potential's guess (PET-MAD or PET-OMat) where that lies near the starting structure, and from the starting structure too where the guess goes far. A few collinear magnetic orders are tried wherever a moment survives, and the relaxation keeps the starting symmetry unless such an order, or an order of the orbitals, lowers it. All this is at 0 K, for perfectly ordered crystals, without zero-point energy, spin–orbit coupling or long-range dispersion forces. Each U acts on the metal's d orbitals, made orthogonal to its neighbours' orbitals. Shinagawa et al. fitted the values to oxides' enthalpies and cathodes' voltages (2026, arXiv:2611.35542), and we refitted V's and Fe's to measured enthalpies, since theirs act on other orbitals and are too strong on these. With a U the d electrons can settle in several states. So where a magnetic ion's electrons have a choice of orbitals, or a magnet has little or no gap, the DFT code searches for the lowest state within the cell. Where its orbitals have less symmetry than the crystal, the atoms are free to follow. Bonding puts some charge into orbitals that are formally empty, most often under 0.4 of an electron for each orbital and spin, but up to about 0.75 in those that point at the anions around trivalent or tetravalent Mn or Ni. So a d shell's printed occupations add up to more than its ion's count, by about 0.3 for a divalent ion in an oxide, 1 for a trivalent one, 2 for a tetravalent one, and 2 to 4.5 where it is formally empty.", "caveats": ["The reference energies of O₂, F₂, Cl₂ and each metal with a U, and most values of U, were fitted to measured formation enthalpies, which may have included this crystal's.", "Iron's U was chosen here to suit measured enthalpies, one measured voltage and the measured band gap of Fe₂O₃."]}, "caution": "Some of these results are doubtful; see the notes after them.", "structure": {"cell": {"a": 2.885, "b": 9.946, "c": 12.593}, "sites": [["Fe", "4a", 0, 0, 0], ["Fe", "4c", 0, 0.4944, 0.25], ["Fe", "8f", 0, 0.2625, 0.6156], ["O", "4c", 0, 0.8458, 0.25], ["O", "8f", 0, 0.0793, 0.1484], ["O", "8f", 0, 0.3654, 0.0358]], "relaxed_in": "r²SCAN+U (U = 2.5 eV on Fe)", "starting_structure": "a measured one from the Crystallography Open Database", "before_relaxation": {"space_group": "Cmcm", "cell": {"a": 2.896, "b": 9.822, "c": 12.581}, "sites": [["Fe", "4a", 0, 0, 0], ["Fe", "4c", 0, 0.4925, 0.25], ["Fe", "8f", 0, 0.2657, 0.616], ["O", "4c", 0, 0.8236, 0.25], ["O", "8f", 0, 0.0894, 0.1423], ["O", "8f", 0, 0.354, 0.0374]]}}, "values": {"volume_Å3_per_atom": 10.04, "density_g_per_cm3": 5.58, "formation_energy_eV_per_atom": -1.536, "band_gap_eV": 0.96, "least_direct_gap_eV": 0.96, "magnetic_order": "antiferromagnetic", "net_spin_moment_μB_per_formula_unit": 0.0, "largest_atomic_spin_moment_μB": 3.96}, "measured": ["Measured at an unlisted temperature: a = 2.896 Å, b = 9.822 Å and c = 12.581 Å (Guignard and Crichton, Mineralogical Magazine 78, 361, 2014; COD 9017651). The relaxed volume is 1.0% larger. In the measured cell, the relaxed fractional coordinates put every atom within 0.22 Å of its measured place. One Fe atom's 6 nearest O in the measured crystal lie at a mean of 2.20 Å, and in the relaxed one the same atoms lie at a mean of 2.09 Å. Either the calculation or the measurement may be at fault, since published coordinates are often much less sure than the cell."], "notes_on_the_results": {"notes": ["Relaxed Fe₄O₅: space group Cmcm, 18 atoms in the primitive cell, 10.04 Å³ per atom, 5.58 g/cm³", "Neighbours: Fe1 has 6 O (4 at 2.02 and 2 at 2.03 Å) [FeO₆ octahedron]. Fe2 has 6 O (2 at 2.07 and 4 at 2.10 Å) [FeO₆ trigonal prism]. Fe3 has 6 O (1 at 2.01, 1 at 2.16 and 4 at 2.17 Å) and 4 Fe (2 at 2.89, 1 at 2.95 and 1 at 2.99 Å) [FeO₆ octahedron, angles 80 to 103°]. O1 has 4 Fe (2 at 2.01 and 2 at 2.07 Å). O2 has 5 Fe (1 at 2.03, 2 at 2.10 and 2 at 2.17 Å). O3 has 5 Fe (2 at 2.02, 1 at 2.16 and 2 at 2.17 Å).", "Formation energy: −1.536 eV per atom, from Fe's fitted energy and O₂'s fitted energy.", "Magnetism: antiferromagnetic, with no net moment. Spins are opposed in all of the Fe1–Fe1 pairs at 2.89 Å and in all of the Fe2–Fe2 pairs at 2.89 Å. The pairs that O bridges at over 140° are Fe–O–Fe at 4.13 Å (149°) and 4.15 Å (165°), all opposed. The moments within atomic spheres, whose radii are about 0.4 of each atom's shortest bond and so grow with it, are Fe1 ±3.96, Fe2 ±3.90, Fe3 ±3.41, O1 ±0.07, O2 ±0.07 μB.", "This is the lowest state found from 54 collinear starts. On the structure relaxed from parallel spins, rougher runs with fewer k-points give the states these energies in meV per Fe, by the share of pairs that are opposed: none of Fe1–Fe1 at 2.93 Å, half of Fe2–Fe3 at 2.94 Å, all of Fe1–Fe3 at 2.96 Å, none at 3.12 Å, half of Fe2–Fe3 at 4.15 Å and all of Fe1–Fe3 at 4.17 Å, −54; none of Fe1–Fe1 at 2.93 Å, half of Fe2–Fe3 at 2.94 Å, all of Fe1–Fe3 at 2.96 Å, all at 3.12 Å, half of Fe2–Fe3 at 4.15 Å and all of Fe1–Fe3 at 4.17 Å, −51; none of Fe1–Fe1 at 2.93 Å, none of Fe2–Fe3 at 2.94 Å, all of Fe1–Fe3 at 2.96 Å, none at 3.12 Å, none of Fe2–Fe3 at 4.15 Å and all of Fe1–Fe3 at 4.17 Å, −51; none of Fe1–Fe1 at 2.93 Å, all of Fe2–Fe3 at 2.94 Å, all of Fe1–Fe3 at 2.96 Å, all at 3.12 Å, all of Fe2–Fe3 at 4.15 Å and all of Fe1–Fe3 at 4.17 Å, −41; this order (all of Fe1–Fe1 at 2.93 Å, none of Fe2–Fe3 at 2.94 Å, none of Fe1–Fe3 at 2.96 Å, half at 3.12 Å, all of Fe2–Fe3 at 4.15 Å and all of Fe1–Fe3 at 4.17 Å), −36; parallel, 0. With each relaxed and with the full k-points, this state lies 86 meV per Fe below parallel spins. The order that is lowest in the list was relaxed too, and ended clearly higher. The list leaves out further states, from −46 up.", "This order shifts atoms by up to 0.03 Å, which is averaged out in the structure above. Before that averaging, Fe2 has 6 O at 2.03 to 2.14 Å.", "Occupations of the d shells' natural orbitals, out of 1 for each spin, with U = 2.5 eV on Fe: Fe1, majority 1.00 × 3, 0.99 × 2 and minority 0.28 × 2, 0.10, 0.09, 0.08; Fe2, majority 1.00 × 3, 0.99 × 2 and minority 0.24, 0.23, 0.20, 0.12, 0.08; Fe3, majority 1.00 × 3, 0.99 × 2 and minority 0.93, 0.15, 0.10, 0.04 × 2.", "These electrons may settle in several states, and this is the lowest that a search found in this cell.", "Band gap (r²SCAN+U): 0.96 eV, direct. That is in the zone of the magnetic cell, which is twice as large as the crystal's primitive cell and folds its bands."]}, "run_times": {"this_calculation": ["r²SCAN+U single point, 5 runs (spin-polarised): from 3 s (18 atoms, 54 k-points) to 6 s (36 atoms, 90 k-points, light settings) on one H100 GPU, summing to 20 s.", "r²SCAN+U single point, 51 runs (spin-polarised): from 15 s (18 atoms, 120 k-points, light settings) to 4.4 min (36 atoms, 90 k-points, light settings) on 4 vCPUs, summing to 44 min.", "r²SCAN+U single point, 11 runs (spin-polarised): from 13 s (18 atoms, 120 k-points, light settings) to 1.8 min (36 atoms, 90 k-points, light settings) on 16 vCPUs, summing to 7.3 min.", "r²SCAN+U search for the lowest filling of the orbitals, 3 runs (spin-polarised, light settings): from 31 s (36 atoms, 10 k-points) to 9.2 min (18 atoms, 20 k-points) on 4 vCPUs, summing to 13 min.", "r²SCAN+U relaxation, 3 runs (spin-polarised): from 41 s to 2.5 min (both of those: 18 atoms, 216 k-points, 6 steps) on 16 vCPUs, summing to 5.3 min.", "r²SCAN+U relaxation, 2 runs (36 atoms, 112 k-points, spin-polarised): 8 s (10 steps) and 11 s (15 steps) on one H100 GPU.", "r²SCAN+U relaxation, 3 runs (18 atoms, spin-polarised): from 3.1 min (216 k-points, 6 steps) to 11 min (216 k-points, 7 steps) on 4 vCPUs, summing to 18 min.", "r²SCAN+U single point (18 atoms, 120 k-points, light settings): 47 s on 4 vCPUs (Intel Xeon Platinum 8259CL).", "r²SCAN+U single point with band energies, 2 runs (36 atoms, 126 k-points, spin-polarised): 28 s (bands at 28 k-points) and 2.0 min (bands at 135 k-points) on 16 vCPUs (AMD EPYC).", "Together these used 9.1 vCPU-hours and 39 s of an H100."]}}